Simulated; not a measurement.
{"formula": "Sr3GaAlSi2", "space_group": "Imm2", "property": "orbital make-up of the electronic states", "method": {"name": "r²SCAN, with Löwdin's projections of the states", "program": "our DFT code", "known_error": "In our tests on 61 crystals, our DFT code and VASP agreed within 0.05 eV on a centre and 1 point on a share nine times in ten, but another choice of orbitals often changes a share by 10 to 60% of itself, and typically moves a centre by 0.1 eV, or by 0.3 for an early metal's d and 0.7 for a metal's p."}, "notes": ["Our DFT code projects the states on free atoms' orbitals, made orthogonal by Löwdin's method, and our own script averages over energy, so counts and shares are approximate.", "A shell's centre is the mean energy of the middle 80% of its filled states, over all its element's atoms, and its marks are the means around their 10% and 90% points. Its count includes its share of the bonds, so a formally empty shell has one too.", "Energies are from the Fermi level, and states are counted down to −17 eV. A shell may have gaps between its marks, so its centre is a mean and needn't be a level. Weight in a distant band can pull a mark far out, and the centre too.", "Densities of states are of both spins, and are converged to about 5%, except beside narrow peaks and in dips. Those at the Fermi level are averaged over about 0.1 eV, so beside a steep edge they take in its tail.", "The rest of the states lies in shells that aren't named, such as most elements' outer s, or in no orbital, as between the atoms. Most metals' empty p shells aren't projected on, so their neighbours' counts and shares take in part of that weight.", "The empty d shell of Sr is projected on for the shares, and not for the counts.", "The d shell of Sr is wide enough to take in part of the neighbours' states, so its weight at the Fermi level can be too high."], "values": {"filled_shells": {"Ga 4s": {"electrons_per_atom": 1.2, "centre_eV": -6.93, "lower_mark_eV": -9.1, "upper_mark_eV": -3.4}, "Ga 4p": {"electrons_per_atom": 2.7, "centre_eV": -2.65, "lower_mark_eV": -7.1, "upper_mark_eV": -0.6}, "Al 3p": {"electrons_per_atom": 2.5, "centre_eV": -2.82, "lower_mark_eV": -7.6, "upper_mark_eV": -0.6}, "Si 3p": {"electrons_per_atom": 3.7, "centre_eV": -2.08, "lower_mark_eV": -4.5, "upper_mark_eV": -0.9}}, "states_at_the_fermi_level_per_eV_per_atom": 0.27, "mean_states_per_eV_per_atom_in_ranges_from_the_fermi_level": {"−1.5 to 0 eV": 0.45, "−0.3 to 0 eV": 0.25, "0 to 0.3 eV": 0.26, "0 to 1.5 eV": 0.48}, "shares_at_the_fermi_level_percent": {"Sr 4d": 55, "Si 3p": 14, "Ga 4p": 11, "Al 3p": 10, "Ga 4s": 2, "the rest": 7}, "states_at_the_fermi_level_per_eV_per_atom_of_its_element": {"Sr 4d": 0.36, "Ga 4s": 0.037, "Ga 4p": 0.21, "Al 3p": 0.2, "Si 3p": 0.14}}, "structure": {"cell": {"a": 4.183, "b": 4.819, "c": 19.038}, "sites": [["Sr", "2a", 0, 0, 0], ["Sr", "2a", 0, 0, 0.3678], ["Sr", "2b", 0, 0.5, 0.6805], ["Ga", "2b", 0, 0.5, 0.1174], ["Al", "2b", 0, 0.5, 0.2483], ["Si", "2a", 0, 0, 0.545], ["Si", "2a", 0, 0, 0.8207]], "relaxed_in": "r²SCAN", "starting_structure": "a calculated one from the Open Quantum Materials Database"}, "ground_state": {"method": "r²SCAN", "program": "our DFT code", "energy_above_hull_meV_per_atom": 0, "magnetic_order": "none"}, "notes_on_the_results": {"notes": ["Within 1.5 eV of the Fermi level the density of states, per eV and atom and averaged over about 0.1 eV, is highest (0.79) at the lower end of that range. Within 1.5 eV of the Fermi level it is lowest (0.21) at −0.30 eV."]}, "run_times": {"this_property": ["Our DFT code, r²SCAN single point with density of states, 2 runs (7 atoms, 9×9×9 k-mesh, 16×16×16 k-mesh for the density of states): 51 to 60 s each on 16 vCPUs (AMD EPYC).", "Of these, the runs added for the analysis of the shells (methods run: r²SCAN) used 14 vCPU-minutes.", "Of these, the runs added for the analysis of the Fermi level (methods run: r²SCAN) used 16 vCPU-minutes.", "A calculation may also rest on runs that weren't added for it."]}}